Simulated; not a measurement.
{"formula": "CuAlSe2", "space_group": "I-42d", "property": "core-level shift in X-ray photoemission", "of": {"line": "Se 3d", "reference": "2H-NbSe₂, in space group 194"}, "method": {"name": "r²SCAN without spin–orbit coupling, with a core electron taken out of one atom in a supercell of 64 atoms, and the valence electrons relaxed (ΔSCF). Our own script subtracts the reference crystal's result", "program": "VASP 6.6.1, with our DFT code and pydefect 0.10.1 for a charged supercell's images", "known_error": "In our tests on 31 lines of mostly covalent crystals with a gap and no oxygen or halogen, it missed the measured shifts by 0.3 eV on average, usually too high, and by about 0.9 in diamond, AlN and ZnS, while in ionic oxides most shifts were about 1 eV too high."}, "notes": ["The hole leaves the supercell charged. The screening part includes a correction of +0.27 eV for its periodic images, with the electrons' permittivity of 6.9 to 7.0 that our DFT code gives in r²SCAN.", "Counted from the valence band's top, as the known error's measurements of such crystals are too, a shift tells as much of that top as of the atom's charge. Counted from the Fermi level, as most spectra are, the line would lie higher by up to that top's real distance from the conduction band. The top is r²SCAN's, whose error differs between kinds of state, so a small shift between two crystals with unlike tops may be the functional's.", "A positive shift is a higher binding energy than the reference's. The initial-state part is from the level's depth in the ground state, and the screening part is positive where the hole is screened less well than in the reference. Satellites, vibrations and surfaces are left out.", "The level's depth is from the crystal's own cell, and the screening part from two runs of the supercell with the same settings, with the hole and without. There the hole's atom is a species of its own, and the others may have softer PAW files.", "The reference was calculated at its measured structure.", "The remaining notes are on the crystal's structure and ground state.", "r²SCAN puts Cu's and Ag's filled d levels too high, so such a compound's gap is typically 0.6 to 1.1 eV too narrow, and can close."], "structure": {"cell": {"a": 5.595, "c": 11.049}, "sites": [["Cu", "4a", 0, 0, 0], ["Al", "4b", 0, 0, 0.5], ["Se", "8d", 0.2526, 0.25, 0.125]], "relaxed_in": "r²SCAN", "starting_structure": "a measured one from the Crystallography Open Database"}, "values": {"binding_energy_from_the_valence_band_top_eV": 54.51, "binding_energy_shift_eV": 1.41, "initial_state_part_eV": 0.55, "screening_part_eV": 0.86, "counted_from": "the valence band's top", "reference_counted_from": "the Fermi level"}, "ground_state": {"method": "r²SCAN", "program": "our DFT code", "energy_above_hull_meV_per_atom": 0, "magnetic_order": "none"}, "run_times": {"this_property": ["Our DFT code, r²SCAN DFPT permittivity and Born charges with their ground state (8 atoms, 147 k-points, 147-point k-mesh for the density and further k-points of its own for the field's response): 31 s on 16 vCPUs (Intel Xeon).", "pydefect, image-charge correction: 2 s on 4 vCPUs (AMD EPYC).", "Its runs, timed or not, include those on its reference."]}}